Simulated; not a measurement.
{"formula": "NbPtTe5", "space_group": "Cmcm", "property": "band gap", "method": {"name": "HSE06, without phonons or spin–orbit coupling, but for the values that name the coupling", "program": "dft", "known_error": "In our tests HSE06 closed several narrow gaps, of up to 0.3 eV, and an optical one of 0.75 eV. A zero can also be false where the real crystal has a lower symmetry."}, "notes": ["The calculation keeps the crystal's symmetry, so it could miss a gap that needs orbitals or charges to order, or atoms to pair."], "structure": {"cell": {"a": 3.748, "b": 13.556, "c": 15.494}, "sites": [["Pt", "4a", 0, 0, 0], ["Nb", "4c", 0, 0.4907, 0.25], ["Te", "4c", 0, 0.8332, 0.25], ["Te", "8f", 0, 0.1015, 0.1478], ["Te", "8f", 0, 0.3915, 0.0807]], "relaxed_in": "r²SCAN+rVV10", "starting_structure": "a calculated one, made by putting other elements into a structure from the Materials Project or the Crystallography Open Database and relaxing it with the learned potential PET-OMat"}, "values": {"band_gap_eV": 0.0, "band_gap_with_spin_orbit_eV": 0.0}, "ground_state": {"method": "r²SCAN+rVV10", "program": "dft", "energy_above_hull_meV_per_atom": 0, "band_gap_eV": 0.0, "band_gap_with_spin_orbit_eV": 0.0, "magnetic_order": "none"}, "notes_on_the_results": {"notes": ["When HSE06 is made self-consistent with spin–orbit coupling, there is still no gap."]}, "run_times": {"this_property": ["HSE06 single point with band energies (14 atoms, 40 k-points, bands at 9 k-points): 29 s on 32 vCPUs (AMD EPYC).", "HSE06 single point (14 atoms, 40 k-points): 1.7 min on 32 vCPUs (AMD EPYC).", "r²SCAN+SOC single point with band energies (14 atoms, 80 k-points, with a search for the band edges over many further k-points): 47 s on 16 vCPUs (AMD EPYC).", "HSE06+SOC single point with band energies (14 atoms, 40 k-points, bands at 3 k-points): 8.4 min on 16 vCPUs (AMD EPYC).", "r²SCAN single point (14 atoms, 24 k-points): 12 s on 4 vCPUs (AMD EPYC).", "r²SCAN single point (14 atoms, 324 k-points): 17 s on 16 vCPUs (AMD EPYC).", "r²SCAN single point with band energies (14 atoms, 225 k-points, bands at 130 k-points): 25 s on 16 vCPUs (AMD EPYC).", "Together these used 3.8 vCPU-hours."]}}